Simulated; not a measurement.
{"formula": "La3Ga5SnO14", "space_group": "P321", "property": "electric field gradients and quadrupole couplings", "method": {"name": "r²SCAN", "program": "dft", "known_error": "In our tests on 74 crystals, 83 quadrupole couplings of various elements lay typically 10% from the measured ones, and within 25% four times in five, though small ones can be far off."}, "notes": ["The gradients are for atoms at rest. Vzz is the tensor's principal value of largest size. A coupling is the size of eQVzz/h, for the isotope's tabulated quadrupole moment Q (Stone, IAEA, INDC(NDS)-0833, 2021). A site's number counts its element's sites in the structure's order.", "Spin–orbit coupling is left out, which can move the gradients at and beside Sn. In our tests it moved some heavy elements' by next to nothing, and Bi's in Bi₂Se₃ by over half.", "The remaining notes are on the crystal's structure and ground state.", "The gap in r²SCAN is typically 20 to 30% too narrow, by our tests."], "caution": "Some of these results are doubtful; see the notes after them.", "structure": {"cell": {"a": 8.281, "c": 5.167}, "sites": [["La", "3e", 0.4279, 0, 0], ["Ga", "2d", "1/3", "2/3", 0.4697], ["Ga", "3f", 0.7558, 0, 0.5], ["Sn", "1a", 0, 0, 0], ["O", "2d", "1/3", "2/3", 0.8191], ["O", "6g", 0.0828, 0.2266, 0.7585], ["O", "6g", 0.147, 0.6886, 0.3049]], "relaxed_in": "r²SCAN", "starting_structure": "a measured one from the Crystallography Open Database"}, "values": {"sites": {"La": {"Vzz_1e21_V_per_m2": -8.56, "asymmetry": 0.67, "isotope": "139La", "quadrupole_coupling_size_MHz": 42.7, "highest_NQR_line_MHz": 8.71}, "Ga1": {"Vzz_1e21_V_per_m2": -5.69, "asymmetry": 0.0, "Vzz_axis": "along c (towards a neighbouring O)", "isotope": "69Ga", "quadrupole_coupling_size_MHz": 23.5, "highest_NQR_line_MHz": 11.8}, "Ga2": {"Vzz_1e21_V_per_m2": -6.31, "asymmetry": 0.03, "Vzz_axis": "at 26° to its shortest bond (to O)", "isotope": "69Ga", "quadrupole_coupling_size_MHz": 26.1, "highest_NQR_line_MHz": 13.1}, "Sn": {"Vzz_1e21_V_per_m2": -4.55, "asymmetry": 0.0}, "O1": {"Vzz_1e21_V_per_m2": 6.19, "asymmetry": 0.0, "isotope": "17O", "quadrupole_coupling_size_MHz": 3.83, "highest_NQR_line_MHz": 1.15}, "O2": {"Vzz_1e21_V_per_m2": 6.11, "asymmetry": 0.99, "isotope": "17O", "quadrupole_coupling_size_MHz": 3.78, "highest_NQR_line_MHz": 1.0}, "O3": {"Vzz_1e21_V_per_m2": 4.55, "asymmetry": 0.93, "isotope": "17O", "quadrupole_coupling_size_MHz": 2.82, "highest_NQR_line_MHz": 0.753}}}, "ground_state": {"method": "r²SCAN", "program": "dft", "energy_above_hull_meV_per_atom": 0, "magnetic_order": "none"}, "notes_on_the_results": {"notes": ["By Löwdin's projections, Ga1's p orbital along the axis of Vzz holds 0.47 electrons, and the two across it 0.44 each on average; Ga2's p orbital along the axis of Vzz holds 0.45 electrons, and the two across it 0.42 each on average. These counts move charge from anions to cations, so they compare only between sites with like neighbours, and to about 0.03 electron. In our tests an imbalance of under 0.2 electron followed the gradient poorly.", "Where the asymmetry is near 1, Vzz's sign and axis say little."]}, "run_times": {"this_property": ["r²SCAN single point with electric field gradients (23 atoms, 175 k-points): 34 s on 4 vCPUs (AMD EPYC).", "r²SCAN single point (23 atoms, 175 k-points): 46 s on 4 vCPUs (AMD EPYC).", "Together these used 5.3 vCPU-minutes."]}}